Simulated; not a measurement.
{"formula": "SrRuO3", "space_group": "Pnma", "property": "magnetic ground state among collinear orders", "method": {"name": "r²SCAN", "program": "dft", "known_error": "On oxides and halides that come out as metals without a U in our tests, it told rightly whether a magnet has a net moment or is an antiferromagnet in 25 of 44, and gave moments to 32 of 38 that have no magnetic order."}, "notes": ["The moments are spins alone, and a site's is that within a sphere whose radius is about 0.4 of its atom's shortest bond. That holds only a third to three quarters of a 4d or 5d ion's spin.", "A label such as O1 counts that element's sites, in the structure's order.", "Without a U, r²SCAN can turn an insulating oxide or halide with moments into a metal.", "r²SCAN can give a metal moments that are too large, or that the real one lacks, and can choose the wrong order."], "caution": "Some of these results are doubtful; see the notes after them.", "values": {"magnetic_order": "ferromagnetic", "kind_of_order_is_decided_in_this_method": true, "net_moment_μB_per_formula_unit": 2.0, "magnetisation_T": 0.38, "site_moments_μB": {"Ru": 1.13, "O1": 0.17, "O2": 0.16}, "spin_polarisation_at_fermi_level_percent": -100, "whole_band_gap_of_the_insulating_spin_eV": 0.84, "list_of_orders": [{"order": "parallel spins", "energy_meV_per_magnetic_atom": 0}, {"order": "spins opposed in 1/6 of the Ru–Ru pairs at 3.93 Å, 2/5 at 5.55 Å and none at 5.58 Å", "energy_meV_per_magnetic_atom": 39}, {"order": "spins opposed in 1/6 of the Ru–Ru pairs at 3.93 Å, 3/10 at 5.55 Å and half at 5.58 Å", "energy_meV_per_magnetic_atom": 39}, {"order": "spins opposed in 1/3 of the Ru–Ru pairs at 3.93 Å, 3/5 at 5.55 Å and none at 5.58 Å", "energy_meV_per_magnetic_atom": 68}, {"order": "spins opposed in all of the Ru–Ru pairs at 3.93 Å, none at 5.55 Å and none at 5.58 Å", "energy_meV_per_magnetic_atom": 181}]}, "measured": ["The measured magnetic order is ferromagnetic, at 5 K, by SQUID magnetometry, on a single crystal (Kunkemöller et al., arXiv:1602.06171, 2016).", "The measured net moment is about 1.62 μB per formula unit, extrapolated to 0 K, by SQUID magnetometry, on a single crystal (Snyder, arXiv:1904.12193, 2019).", "The measured ordered moment of its Ru atoms is 1.4 μB, at a low temperature, by neutron diffraction, on a powder (Lee et al., arXiv:1310.1686, 2013).", "A real order can be non-collinear, or repeat over a longer distance than any of the few arrangements that are calculated.", "A measured moment includes the orbital part, which a calculation without spin–orbit coupling leaves out.", "An ordered moment that is measured by neutrons includes the orbital part, and in an antiferromagnet is lowered by zero-point fluctuations of the spins, while a calculated one is the spin within a sphere.", "Measured: net moment 0.324 μB/atom (roughly, extrapolated to 0 K, by SQUID magnetometry, on a single crystal).", "Measured: ordered moment 1.4 μB (for Ru, neutron powder diffraction).", "Measured: saturation magnetisation 0.25 T (orthorhombic, 0 K).", "Measured: saturation magnetisation 0.201 T (orthorhombic perovskite, low-temperature value).", "Measured: saturation moment per atom 0.32 μB (GdFeO3-type orthorhombic perovskite, approximate).", "Measured: saturation moment per atom 0.32 μB."], "structure": {"cell": {"a": 5.543, "b": 7.848, "c": 5.579}, "sites": [["Sr", "4c", 0.0227, 0.25, 0.4968], ["Ru", "4a", 0, 0, 0], ["O", "4c", 0.4957, 0.25, 0.556], ["O", "8d", 0.2206, 0.5291, 0.7208]], "relaxed_in": "r²SCAN", "starting_structure": "a calculated one from the Materials Project"}, "ground_state": {"method": "r²SCAN", "program": "dft", "energy_above_hull_meV_per_atom": 0}, "notes_on_the_results": {"notes": ["By their coarse meshes of k-points, the list's energies can be several meV off.", "The polarisation is averaged over about 0.1 eV, and is negative since it favours the minority spin.", "The pairs that O bridges at over 140° are Ru–O–Ru at 3.93 Å (161 to 162°).", "This is the lowest state found from 18 collinear starts. The list's distances and energies, per Ru, are from rougher runs with fewer k-points, on the structure relaxed from parallel spins. With the two compared states relaxed and with the full k-points, the best other state of short period (spins opposed in 1/3 of the pairs at 3.93 Å, 3/5 at 5.55 Å and all at 5.58 Å) lies 81 meV per Ru higher. An order that turns over less often, as with two layers up and two down, lies closer to parallel spins, at +35 meV per Ru with the full k-points, but isn't counted as the best other state. The list leaves out further states, from +68 up.", "It is a half-metal, with its gap in the majority spin.", "The ground state leaves out spin–orbit coupling, which is strong on Ru, and can change or remove the moments, and with them the order and any gap."]}}